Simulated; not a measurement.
{"title": "Diffusion of Pd through RhSi, by Si vacancies", "series": ["Guests in RhSi, on the Si site", "Pd in silicides, on a non-metal's site"], "method": "Plane-wave PAW DFT in our DFT code, in a neutral periodic cell of the ideal crystal, of fixed size, at 0 K, with no zero-point energy or spin–orbit coupling. The learned potential PET-OMat-S 1.0 proposed starting structures, and gives none of the values. r²SCAN relaxed them with quicker settings: a 2×2×2 k-mesh, a smearing of 0.2 eV, coarser grids, larger cores for a host's late metals, and plane waves that fade out around 390 eV. r²SCAN's energies are single points at those structures, on a 6×6×5 mesh (interpolated from a coarser one) with that cutoff at 450 eV and a search for lower electronic and magnetic states, and are extrapolated from a smearing of 0.1 eV to none. PBEsol, RPBE and optB86b-vdW gave single points on the coarse mesh, with spin only where r²SCAN has moments and with those structures stretched to each one's own lattice, and take r²SCAN's correction for the mesh.", "search": "The potential found 27 forms and tried 110 paths between them. r²SCAN then made 20 relaxations, screened the saddles that could matter by single points, and made 12 climbing-image elastic bands, from bent starts. No saddle's vibrations were calculated. The search allows one vacancy, within 4.9 Å of the guest, and at most one host atom on a wrong site, so it leaves out clusters of vacancies. This is diffusion through the perfect lattice, while in a real film grain boundaries are often much faster.", "definitions": "The migration barrier is the highest saddle of the lowest path found on which the guest can travel without end, over the defect's lowest form. The pair has to travel as a whole, so the vacancy must also get round the guest, or leave it and come back. A binding energy is positive where the two attract. The activation energies are the highest saddle over the lone guest on its site, with and without the cost of making the vacancy, and hold at low temperature while few guests are paired. But where a vacancy costs less than the binding energy, most guests on these sites are paired in equilibrium, so the one with equilibrium vacancies counts from the pair, and equals the migration barrier. Clusters aren't allowed for. A guest that prefers another sort of site has to pay that difference too. A removed host atom goes to a reservoir at either of two limits. Each is where the host meets that pure element (face-centred cubic Rh; diamond-cubic Si) or, if that comes first, where the other element's vacancies cost nothing. Each method has its own limits, which are named as in r²SCAN. These are outer bounds, which ignore antisites, the host's other compounds and any that the guest would form. A relaxation volume is by how much the defect would swell the crystal at a fixed shape (which the bulk modulus also assumes), and directions are on the conventional cell's three axes.", "known_errors": "Against measurements, the main method's activation energies with equilibrium vacancies, taken at a pure element's chemical potential or midway between the two and not at these records' narrower limits, were 51% off on average (2.25 eV, and at worst 101% too high, for Mo in MoSi₂) for 10 cases in TiC, ZrC, NbC, NiAl, MoSi₂, TiSi₂, CoSi₂ and TiN, and 9 were too high. That misses our mark for the values. The other functionals erred alike. The cell's size and the search's limits explain a part. The rest, which wasn't tested, is probably that real samples are off stoichiometry, and diffuse by clusters of defects or along boundaries. So diffusion in a real film may be many decades faster. The barrier wasn't checked apart from the other terms. In tests, a final mesh 1.6 times as dense moved 9 barriers by 0.01 eV on average (0.4% of their size, and 0.03 eV at most), and 21 vacancies' formation energies by 0.03 eV on average (1.4% of their size, and 0.13 eV at most). Cells of twice the size moved 14 barriers by 0.09 eV on average (3.0% of their size, and 0.39 eV at most), and 12 vacancies' formation energies by 0.07 eV on average (2.3% of their size, and 0.29 eV at most). VASP in our DFT code's place moved 7 barriers by 0.01 eV on average (0.3% of their size, and 0.02 eV at most), and 4 vacancies' formation energies by 0.01 eV on average (0.3% of their size, and 0.02 eV at most). The search can miss a lower path or form. Of 53 routes that a test searched again, twice as hard and with other potentials, 4 ended with a saddle or a resting form over 0.1 eV lower, and 2 with one that much higher, by up to 23% of the barrier. Binding energies are less sure in proportion. The denser mesh moved 7 of them by 0.03 eV on average (9% of their size, and 0.06 eV at most), and the larger cells moved 10 by 0.04 eV (10%, and 0.14 eV at most).", "host": {"name": "RhSi", "structure": "MnP type", "space_group": "Pnma (62)", "r²SCAN lattice constants, Å": [5.545, 3.092, 6.376], "r²SCAN bulk modulus, GPa": 218, "supercell": "96 sites, at least 11.26 Å from their images", "formation energy, eV per atom": {"r²SCAN": -0.85, "PBEsol": -0.88, "RPBE": -0.79, "optB86b-vdW": -0.78}, "r²SCAN mean Bader charges, e": {"Rh": -0.81, "Si": 0.81}, "r²SCAN chemical potentials, in eV from the pure elements'": {"Rh-rich": {"Rh": 0.0, "Si": -1.69}, "Si-rich": {"Rh": -1.69, "Si": 0.0}}}, "values": {"migration barrier, eV": {"r²SCAN": 0.65, "PBEsol": 0.6, "RPBE": 0.62, "optB86b-vdW": 0.6}, "vacancy's formation energy, eV": {"against pure Si": {"r²SCAN": 3.07, "PBEsol": 3.29, "RPBE": 2.79, "optB86b-vdW": 3.06}, "Rh-rich": {"r²SCAN": 1.38, "PBEsol": 1.52, "RPBE": 1.21, "optB86b-vdW": 1.49}, "Si-rich": {"r²SCAN": 3.07, "PBEsol": 3.29, "RPBE": 2.79, "optB86b-vdW": 3.06}}, "activation energy with equilibrium vacancies, eV": {"Rh-rich": {"r²SCAN": 1.57, "PBEsol": 1.79, "RPBE": 1.41, "optB86b-vdW": 1.72}, "Si-rich": {"r²SCAN": 3.26, "PBEsol": 3.56, "RPBE": 2.99, "optB86b-vdW": 3.28}}, "binding energy of the lowest pair, eV": {"r²SCAN": 0.46, "PBEsol": 0.33, "RPBE": 0.42, "optB86b-vdW": 0.37}, "activation energy at a fixed concentration of vacancies, eV": {"r²SCAN": 0.2, "PBEsol": 0.27, "RPBE": 0.19, "optB86b-vdW": 0.23}, "r²SCAN binding energy of a pair 4.83 Å apart, partly with the quicker settings, eV": 0.08, "the path's highest hop that moves the guest": {"in which": "the guest moves 1.78 Å", "its top over the lowest pair, eV": {"r²SCAN": 0.07, "PBEsol": 0.06, "RPBE": 0.02, "optB86b-vdW": 0.05}}, "directions": "That barrier is for travel along [0 1 0] or any equivalent. A vacancy that goes further than 4.9 Å from the guest wasn't tried, and might open more directions at that barrier.", "migration barrier in all three dimensions (an upper bound), eV": {"r²SCAN": 1.88, "PBEsol": 1.94, "RPBE": 1.75, "optB86b-vdW": 1.8}, "agreement": "r²SCAN, PBEsol, RPBE and optB86b-vdW put the migration barrier from 0.60 to 0.65 eV, a spread of 8% of r²SCAN's value."}, "rates": {"about": "Each is log₁₀ of a rate in s⁻¹, as ν exp(−E/kT) with that functional's energy. ν is 7.1 THz, the frequency in a sine-shaped well of the limiting hop's r²SCAN height, length and mass. That leaves out the entropy and the number of equivalent hops, which can add two or more decades, and an error of 0.1 eV is 0.75 decades at 400 °C.", "one pair's passages over the highest saddle": {"100 °C": {"r²SCAN": 4.1, "PBEsol": 4.7, "RPBE": 4.5, "optB86b-vdW": 4.7}, "400 °C": {"r²SCAN": 8.0, "PBEsol": 8.3, "RPBE": 8.2, "optB86b-vdW": 8.4}, "800 °C": {"r²SCAN": 9.8, "PBEsol": 10.0, "RPBE": 10.0, "optB86b-vdW": 10.0}}}, "the lowest form, in r²SCAN": {"form": "The guest is on a site of Si, 0.44 Å from its centre. Empty site: Si (2.2 Å from the guest).", "guest's nearest atoms' distances, Å": {"Si": [2.41, 2.62], "Rh": [2.54, 2.56, 2.68, 2.7, 2.74, 3.01]}, "guest's Bader charge, e": -0.29, "guest's Bader volume, Å³": 17.2, "guest's moment, μB": 0.0, "relaxation volume, Å³": 1.2, "atoms around the guest (x y z from it, Å)": "Si -1.68 1.64 -0.56; Rh -0.74 -1.43 1.97; Rh -0.70 0.37 -2.44; Si 0.24 -2.61 0.11; Rh 2.12 0.31 -1.61; Rh -0.76 1.91 1.76; Rh 2.05 -1.39 1.18; Rh 2.03 1.92 1.12; Si 0.31 3.30 0.14; Si 1.00 -1.23 -3.09"}, "the highest saddle, in r²SCAN": {"on a hop in which": "an atom of Si moves 1.49 Å", "that atom's nearest atoms' distances, Å": {"Pd": [2.24], "Rh": [2.3, 2.36, 2.47, 2.5, 2.86], "Si": [2.89]}, "guest's nearest atoms' distances, Å": {"Si": [2.24, 2.81], "Rh": [2.56, 2.6, 2.62, 2.66, 2.69, 2.7]}, "guest's Bader charge, e": -0.48, "guest's Bader volume, Å³": 16.6, "guest's moment, μB": 0.0, "relaxation volume, Å³": 3.3, "atoms around the guest (x y z from it, Å)": "Si -2.15 0.60 -0.26; Rh 1.82 0.12 -1.80; Rh -1.09 -1.57 1.76; Rh 1.72 -1.67 1.07; Rh -1.06 0.14 -2.43; Rh 1.69 1.82 1.03; Rh -1.13 1.76 1.70; Si -0.11 -2.81 -0.03; Si -0.10 3.06 -0.03"}, "path": {"about": "Energies here are r²SCAN's with the quicker settings, over form A, which is the lowest with the final ones. These hops can be repeated without end, and each round advances the guest by 1.55 Å along [0 1 0] on average.", "forms": {"A": {"energy, eV": 0.0, "form": "The guest is on a site of Si, 0.44 Å from its centre. Empty site: Si (2.2 Å from the guest)."}, "B": {"energy, eV": 0.53, "form": "The guest is on a site of Si, 0.1 Å from its centre. Empty or shared sites: Si (2.7 Å from the guest), Si (2.7 Å from the guest). An atom of Si lies off the sites, 2.25 Å from the guest."}}, "hops": [{"from": "A", "to": "B", "in which": "an atom of Si moves 1.49 Å", "top, eV": 0.65}, {"from": "B", "to": "A", "in which": "an atom of Si moves 1.49 Å", "top, eV": 0.65}, {"from": "A", "to": "A", "in which": "the guest moves 1.78 Å", "top, eV": 0.09}]}, "run_times": ["r²SCAN relaxation of the perfect supercell, in our DFT code (96 atoms): 36 s on 16 vCPUs (AMD EPYC).", "r²SCAN single points at the full cutoff, on the fine mesh with a search for lower electronic states, and on the coarse mesh, in our DFT code, 8 runs (95 to 96 atoms): 29 to 65 s each on one H100.", "single points in PBEsol, RPBE, optB86b-vdW, in our DFT code, 4 runs (95 to 96 atoms): 8 to 25 s each on one H100.", "relaxations of a reference crystal or molecule in each functional, in our DFT code, 8 runs (1 to 8 atoms): 6 to 69 s each on 8 vCPUs (AMD EPYC, Intel Xeon).", "a search for forms and paths with the learned potential PET-OMat-S 1.0, which only proposes structures (95 atoms): 949 s on 8 vCPUs (AMD EPYC).", "a stretch of the search for the lowest path, which is many r²SCAN relaxations and elastic bands, in our DFT code (95 atoms): 189 s on one H100.", "a search for single sites' forms with the learned potential PET-OMat-S 1.0, which only proposes structures, 2 runs (95 to 96 atoms): 71 to 235 s each on 4 vCPUs (AMD EPYC).", "r²SCAN relaxations of one site, in our DFT code, 2 runs (95 to 96 atoms): 43 to 111 s each on 8 vCPUs (AMD EPYC, AMD EPYC 9755)."]}